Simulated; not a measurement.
{"formula": "La2O2Te", "space_group": "I4/mmm", "property": "relaxed structure and ground state", "method": {"name": "LDA", "program": "dft", "in_general": "The crystal is relaxed with density functional theory in a plane-wave PAW code, using LDA, the local density approximation, with spin. DFT starts from a learned potential's guess (PET-MAD or PET-OMat) where that lies near the starting structure, and from the starting structure too where the guess goes far. A few collinear magnetic orders are tried wherever a moment survives, and the relaxation keeps the starting symmetry unless such an order lowers it. All this is at 0 K, for perfectly ordered crystals, without zero-point energy, spin–orbit coupling, a Hubbard U or long-range dispersion forces.", "caveats": ["Spin–orbit coupling, which is left out, may narrow this gap. In our tests on 257 tellurides, pooled over methods from PBE and r²SCAN to hybrids and G₀W₀, it took 0.2 eV off the gap in the median, and up to 0.6.", "Its PAW files were made for PBE, and in tests two programs' LDA formation energies typically differed by 0.01 eV per atom, and by 0.02 in oxides."]}, "structure": {"cell": {"a": 4.048, "c": 12.831}, "sites": [["La", "4e", 0, 0, 0.3425], ["O", "4d", 0, 0.5, 0.25], ["Te", "2a", 0, 0, 0]], "relaxed_in": "LDA", "starting_structure": "a measured one from the Crystallography Open Database", "before_relaxation": {"space_group": "I4/mmm", "cell": {"a": 4.123, "c": 13.096}, "sites": [["La", "4e", 0, 0, 0.3417], ["O", "4d", 0, 0.5, 0.25], ["Te", "2a", 0, 0, 0]]}}, "values": {"volume_Å3_per_atom": 21.03, "density_g_per_cm3": 6.91, "formation_energy_eV_per_atom": -3.221, "band_gap_eV": 1.99, "least_direct_gap_eV": 2.07, "magnetic_order": "none"}, "measured": ["Measured at an unlisted temperature: a = 4.123 Å and c = 13.096 Å (Weber and Schleid, Zeitschrift für anorganische und allgemeine Chemie 625, 1833, 1999; COD 1522145). The relaxed volume is 5.6% smaller. In the measured cell, the relaxed fractional coordinates put every atom within 0.01 Å of its measured place."], "notes_on_the_results": {"notes": ["Relaxed La₂O₂Te: space group I4/mmm, 5 atoms in the primitive cell, 21.03 Å³ per atom, 6.91 g/cm³", "Neighbours: La has 4 O at 2.35 Å and 4 Te at 3.50 Å [LaO₄Te₄ square antiprism]. O has 4 La at 2.35 Å. Te has 8 La at 3.50 Å. The shortest La–La distance is 3.72 Å.", "Formation energy: −3.221 eV per atom, from double hcp La (space group P6_3/mmc), O₂ molecules and trigonal Te (space group P3_121).", "Magnetism: no moments survive from a start with parallel spins.", "Band gap (LDA): 1.99 eV, indirect, from a point near k = (0.24, 0, 0) to the zone-boundary point k = (0, 0, 1). The least direct gap is 2.07 eV, at Γ. Spin–orbit coupling, which is left out, may narrow this gap. In our tests on 257 tellurides, pooled over methods from PBE and r²SCAN to hybrids and G₀W₀, it took 0.2 eV off the gap in the median, and up to 0.6. Here k is in the reciprocal axes of the conventional cell."]}, "run_times": {"this_calculation": ["LDA single point, 2 runs (5 atoms): 7 s (400 k-points) and 11 s (100 k-points, spin-polarised) on 4 vCPUs.", "LDA relaxation (5 atoms, 100 k-points, 6 steps): 6 s on 4 vCPUs (AMD EPYC).", "LDA single point with band energies, 2 runs (5 atoms, 100 k-points): 5 s (bands at 13 k-points) and 6 s (bands at 61 k-points) on 4 vCPUs (AMD EPYC).", "Together these used 2.3 vCPU-minutes."]}}